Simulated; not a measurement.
{"formula": "Ba4MnGa2S6F4", "space_group": "Cmce", "property": "band gap and magnetic moments under pressure", "method": {"name": "r²SCAN, from cells of slightly less and more volume with the shape and atoms relaxed, at 0 K", "program": "dft", "known_error": "In our tests of r²SCAN on nine mostly stiff crystals without moments, the gap's dE/d ln V was on average 1.0 eV from the measured one and its dE/dP 7 meV per GPa, though a soft crystal's error per GPa can be many times that, and those tests say nothing of a magnet's slopes."}, "notes": ["The remaining notes are on the crystal's structure and ground state.", "r²SCAN can choose the wrong magnetic order, or give one to a crystal that really has none."], "caution": "The crystal's structure or ground state is in some doubt; see the notes after the results.", "structure": {"cell": {"a": 18.794, "b": 6.157, "c": 12.826}, "sites": [["Ba", "16g", 0.1724, 0.2341, 0.3744], ["Mn", "4a", 0, 0, 0], ["Ga", "8f", 0, 0.1438, 0.6737], ["S", "8f", 0, 0.2305, 0.3431], ["S", "16g", 0.1, 0.2235, 0.1029], ["F", "8d", 0.2475, 0, 0], ["F", "8e", 0.25, 0.4827, 0.25]], "relaxed_in": "r²SCAN", "starting_structure": "a measured one from the Crystallography Open Database"}, "values": {"gap_slope_with_pressure_meV_per_GPa": -31.8, "gap_slope_with_log_volume_eV": 1.67, "least_direct_gap_slope_with_log_volume_eV": 1.63, "log_moment_slope_with_log_volume": 0.02, "hydrostatic_bulk_modulus_GPa": 52.7}, "ground_state": {"method": "r²SCAN", "program": "dft", "energy_above_hull_meV_per_atom": 0, "band_gap_eV": 2.67, "magnetic_order": "antiferromagnetic"}, "notes_on_the_results": {"notes": ["With 2% less and more volume (steps of 0.02 in ln V), and the shape and atoms relaxed, in the same magnetic order, the pressure changes by +1.11 and −1.00 GPa, which is a bulk modulus of 52.7 GPa. Each 1% of volume changes a by 0.30%, b by 0.26% and c by 0.44%.", "The r²SCAN gap changes by −36 meV when squeezed and by +31 meV when stretched, so dE/d ln V is 1.67 eV and dE/dP is −31.8 meV per GPa.", "The least direct gap changes by −35 meV when squeezed and by +30 meV when stretched, so its dE/d ln V is 1.63 eV and its dE/dP is −30.9 meV per GPa.", "The integral of the spin density's size, which is 0.30 μB per atom, changes by −0.04% when squeezed and by +0.04% when stretched, so d ln m/d ln V is 0.02.", "The remaining notes are on the crystal's structure and ground state.", "Without a U, the gap in r²SCAN of a compound with moments on an open d shell can be several times too narrow."]}, "run_times": {"this_property": ["r²SCAN relaxation in a fixed cell, 9 runs (68 atoms, 24 k-points, spin-polarised): from 2.0 min (2 steps) to 4.5 min (5 steps) on 16 vCPUs (AMD EPYC), summing to 27 min.", "r²SCAN single point with band energies, 3 runs (68 atoms, 24 k-points, bands at 17 k-points, spin-polarised): 2.4 to 2.9 min each on 16 vCPUs (AMD EPYC), summing to 7.8 min.", "Together these used 9.4 vCPU-hours."]}}